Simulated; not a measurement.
{"formula": "BaNbSbO6", "space_group": "P-31c", "property": "point defect", "of": {"defect": "O vacancy"}, "method": {"name": "r²SCAN supercell at one k-point, searched from several starting structures in PBEsol, corrected for its size, and set against HSE06's band edges", "program": "VASP 6.6.1, with our DFT code for the band edges and the permittivity, and pydefect 0.10.1 for the correction", "known_error": "Seven anion vacancies' levels were 0.6 eV from measured ones on average; formation energies were 0.5 eV off for Schottky and Frenkel pairs, nearly all in halides, and a like calculation of neutral oxygen vacancies was 0.8 eV off."}, "notes": ["Charges from +2 to 0 were calculated, in a supercell of 72 atoms whose images lie 10.7 Å apart. There, at one mean-value k-point, away from Γ, VASP relaxed six defect structures with PBEsol, and then, with r²SCAN, the best at each charge that the defect held. A relaxation stops, often at its first step in the second functional, once it is predicted to gain under 4 meV more in the first or 8 meV in the second, and that gain is counted. One that runs out of steps may have up to 50 meV left. The size correction (after Kumagai and Oba) uses a static permittivity of 12.2 to 15.5 by axis.", "In such a compound of Nb, HSE06's gap may be too wide as well as too narrow, and the levels' depths err with it. The edges' error also passes into the formation energies of charged states, and of those with a shallow or localised carrier.", "The remaining notes are on the crystal's structure and ground state.", "In a wide-gap oxide of Ti, V, Nb, Ta, Mo or W, the gap in r²SCAN is typically 0 to 15% below the measured edge of absorption, by our tests."], "caution": "Some of these results are doubtful; see the notes after them.", "structure": {"cell": {"a": 5.368, "c": 11.401}, "sites": [["Ba", "2b", 0, 0, 0], ["Nb", "2c", "1/3", "2/3", 0.25], ["Sb", "2d", "2/3", "1/3", 0.25], ["O", "12i", 0.0012, 0.393, 0.6523]], "relaxed_in": "r²SCAN", "starting_structure": "a calculated one from the Alexandria database"}, "values": {"host_band_gap_eV": 4.21, "stable_charges": [2, 0], "further_charges_may_be_stable": true, "transition_levels": [{"charges": "+2/0", "above_valence_band_eV": 2.41, "below_conduction_band_eV": 1.79}], "formation_energy_with_fermi_level_at_valence_band_top_eV": {"+2": -3.85, "+1": -1.13, "0": 0.97}, "formation_energy_with_fermi_level_in_mid_gap_eV": 0.36, "growth_for_these_energies": {"favours_the_defect": "most", "chemical_potentials_from_elements_at_0_K_eV": {"O": -2.35}, "in_equilibrium_with": ["the phases into which the crystal would decompose, in its place", "elemental Sb", "solid BaNb₂O₆ from the Materials Project", "solid BaSb₂O₆ from the Materials Project", "solid Ba₅Nb₄O₁₅ from the Materials Project"]}, "opposite_growth": {"chemical_potentials_from_elements_at_0_K_eV": {"O": -1.1}, "in_equilibrium_with": ["the phases into which the crystal would decompose, in its place", "O₂ gas at 1000 K and 1 bar"], "adds_to_formation_energy_eV": 1.25}, "capture_of_a_carrier": {"charge_before": 1, "captures": "electron", "zero_phonon_line_eV": 2.11, "relaxation_energy_eV": 1.42, "mean_phonon_energy_meV": 47, "huang_rhys_factor": 30.2, "classical_barrier_to_nonradiative_capture_eV": 0.08, "emission_peak_if_radiative_eV": null, "emission_width_at_300_K_eV": null}}, "ground_state": {"method": "r²SCAN", "program": "our DFT code", "energy_above_hull_meV_per_atom": 47, "magnetic_order": "none"}, "notes_on_the_results": {"notes": ["Aligned by the mean electrostatic potential, HSE06's valence-band top lies 0.77 eV below r²SCAN's, and its conduction-band bottom 0.35 eV above r²SCAN's, whose gap is 3.08 eV with the supercell's settings. These values leave out spin–orbit coupling, which hardly changes the ground state's gap. Unless it is said below, a deep level stays put while those edges move, so its depth changes by that edge's shift.", "The level (+2/0) takes more than one electron at once (negative U), and there the charge +1 lies 0.31 eV higher.", "At a charge of +2, its nearest Sb (at first 1.99 Å away) moves about 0.3 Å outwards, and its nearest Nb (at first 2.00 Å away) moves about 0.4 Å outwards. At a charge of 0, its nearest Sb (at first 1.99 Å away) moves about 0.2 Å inwards, and its nearest Nb (at first 2.00 Å away) moves about 0.4 Å outwards.", "These energies put the crystal 47 meV per atom above its competing phases of other formulas, so it is taken as level with them, which narrows the chemical potentials' range or fixes them.", "At a charge of +1 the defect can capture an electron from the conduction-band bottom, which frees 2.11 eV. The atoms then move, by 4.6 amu^½ Å in mass-weighted distance, and give 1.42 eV to phonons, so the emission peaks at 0.69 eV. Of that relaxation, 0.40 eV is the correction for the cell's size, mostly for the ions' polarisation beyond it. The motion and its forces are only those within the cell. By the forces that set off that motion, the phonons' mean energy is 47 meV, and so the Huang–Rhys factor is 30. That makes the band 0.61 eV wide at half its height in the cold, and 0.71 eV at 300 K. The two states' parabolas cross 0.08 eV up, which is the classical barrier to capture without light. Any error in HSE06's gap passes into these energies. This capture is at the level (+1/0), 2.10 eV above the valence-band top and 2.11 eV below the conduction-band bottom. That isn't among the levels above, since the state at a charge of +1 misses being stable by 0.31 eV where it comes nearest. In that state, with one unpaired electron and 78% of the atoms' spin on one Sb and three O, its nearest Sb (at first 1.99 Å away) moves by under 0.05 Å on average, and its nearest Nb (at first 2.00 Å away) moves about 0.4 Å outwards. Stiff modes rule the phonons' mean energy, so the Huang–Rhys factor is a lower bound. By these energies so much of what the capture frees goes to phonons that it would hardly give light, so its peak and width are only for information. In our tests in GaN, this method's emission peaks were 0.15 to 0.9 eV too low.", "No run was made at a negative charge, since the search stops where PBEsol shows no level of the defect's own for more electrons, so such a state isn't ruled out.", "O₂ is taken as no richer than at 1000 K and 1 bar, and all else is at 0 K. With the Fermi level less than 1.93 eV above the valence-band top its energy is below zero, so it would form until it had pushed the Fermi level back."]}, "run_times": {"this_property": ["Our DFT code, r²SCAN single point (18 atoms, 48 k-points): 11 s on 4 vCPUs (AMD EPYC).", "Our DFT code, HSE06 single point (18 atoms, 32 k-points): 29 s on 16 vCPUs (AMD EPYC).", "Our DFT code, r²SCAN single point with band energies (18 atoms, 75 k-points, bands at 4 k-points): 9 s on 4 vCPUs (AMD EPYC).", "Our DFT code, r²SCAN DFPT Γ-point phonons, permittivity and Born charges with their ground state (18 atoms, 48 k-points, further k-points of its own for the field's response): 33 s on 16 vCPUs (AMD EPYC).", "pydefect, finite-size charge corrections, 7 runs: 2 to 4 s each on 4 vCPUs, summing to 21 s.", "Its runs, timed or not, include those on the perfect crystal, and any on an element, but not those behind its hull of competing phases."]}}